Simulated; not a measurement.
{"formula": "Yb7Ni4Sn13", "space_group": "P4/m", "property": "electric field gradients and quadrupole couplings", "method": {"name": "r²SCAN", "program": "our DFT code", "known_error": "In our tests on 74 crystals, 83 quadrupole couplings of various elements lay typically 10% from the measured ones, and within 25% four times in five, though small ones can be far off."}, "notes": ["The gradients are for atoms at rest. Vzz is the tensor's principal value of largest size. A coupling is the size of eQVzz/h, for the isotope's tabulated quadrupole moment Q (Stone, IAEA, INDC(NDS)-0833, 2021). A site's number counts its element's sites in the structure's order.", "Spin–orbit coupling is left out, which can move the gradients at and beside Yb and Sn. In our tests it moved some heavy elements' by next to nothing, and Bi's in Bi₂Se₃ by over half.", "The gradient at Ni is less sure than the known error says. In our repeats of gradients over 0.3 × 10²¹ V/m² that passed our other checks, our DFT code's and VASP's sizes differed by over a quarter at 17 of 48 sites of Ni and 12 of 44 of Ir, against 4% of all others.", "The remaining notes are on the crystal's structure and ground state.", "r²SCAN binds trivalent Yb too weakly, by about 0.6 eV for each Yb atom beyond its usual error, and divalent YbCl₂ by 0.4, in our tests against measurement. It also puts Yb's filled 4f levels too high, which narrows the gap of a compound of divalent Yb or closes it."], "caution": "Some of these results are doubtful; see the notes after them.", "structure": {"cell": {"a": 11.143, "c": 4.496}, "sites": [["Yb", "1a", 0, 0, 0], ["Yb", "2f", 0, 0.5, 0.5], ["Yb", "4k", 0.3276, 0.3396, 0.5], ["Ni", "4j", 0.1216, 0.7254, 0], ["Sn", "1c", 0.5, 0.5, 0], ["Sn", "4j", 0.1095, 0.2864, 0], ["Sn", "4j", 0.2151, 0.5204, 0], ["Sn", "4k", 0.0773, 0.8095, 0.5]], "relaxed_in": "r²SCAN", "starting_structure": "a calculated one from the Materials Project"}, "values": {"sites": {"Yb1": {"Vzz_1e21_V_per_m2": null}, "Yb2": {"Vzz_1e21_V_per_m2": null}, "Yb3": {"Vzz_1e21_V_per_m2": null}, "Ni": {"Vzz_1e21_V_per_m2": -2.55, "asymmetry": 0.42, "Vzz_axis": "at right angles to c (towards a neighbouring Sn)", "isotope": "61Ni", "quadrupole_coupling_size_MHz": 9.99, "highest_NQR_line_MHz": 5.14}, "Sn1": {"Vzz_1e21_V_per_m2": -23.3, "asymmetry": 0.0}, "Sn2": {"Vzz_1e21_V_per_m2": -12.5, "asymmetry": 0.04}, "Sn3": {"Vzz_1e21_V_per_m2": 14.6, "asymmetry": 0.65}, "Sn4": {"Vzz_1e21_V_per_m2": 26.2, "asymmetry": 0.11}}}, "ground_state": {"method": "r²SCAN", "program": "our DFT code", "energy_above_hull_meV_per_atom": 0, "magnetic_order": "none"}, "notes_on_the_results": {"notes": ["In 10²¹ V/m², Vzz comes out as +6.36 (asymmetry 0.00) at Yb1, +5.15 (asymmetry 0.42) at Yb2 and −6.37 (asymmetry 0.77) at Yb3. That isn't given as a value, since the f shell may be partly filled, and this calculation can't be relied on for which of its orbitals are filled.", "By Löwdin's projections, Ni's d orbitals hold 8.94 electrons, and dxy + dx²−y² − (dxz + dyz)/2 − dz² is −0.07, with z along the axis of Vzz. These counts move charge from anions to cations, so they compare only between sites with like neighbours, and to about 0.03 electron. A positive imbalance makes Vzz more positive, but uneven p orbitals, which aren't counted, often outweigh it.", "At Sn1, Sn2, Sn3 and Sn4, a coarser mesh of k-points may change the gradient by up to a quarter, or by 0.04 × 10²¹ V/m² where it is small.", "The remaining notes are on the crystal's structure and ground state.", "Spin–orbit coupling takes the ground state's density of states at the Fermi level from 0.71 to 2.30 per eV per atom. So large a change may come from a sharp peak, and is then unreliable."]}, "run_times": {"this_property": ["Our DFT code, r²SCAN single point with electric field gradients, 2 runs (24 atoms): 2.0 min (192 k-points) and 3.2 min (324 k-points) on 16 vCPUs (Intel Xeon).", "Our DFT code, r²SCAN single point (24 atoms, 192 k-points): 2.3 min on 16 vCPUs (Intel Xeon).", "Together these used 2.0 vCPU-hours."]}}